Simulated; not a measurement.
{"material": "AlN with Ca on 8.33% of the cation sites and Ta on 4.17% of the cation sites, stress-free", "series": ["AlN with 4 X on cation sites and 2 Ta on cation sites, in a cell of 48 formula units, stress-free: the element X changes", "AlN with 4 Ca on cation sites and 2 X on cation sites, in a cell of 48 formula units, stress-free: the element X changes", "AlN with 2n Ca on cation sites and n Ta on cation sites, in a cell of 48 formula units, stress-free: the number n changes"], "method": "Plane-wave PAW DFT in our DFT code, with static nuclei, in a neutral periodic cell of 48 formula units, Al42Ca4Ta2N48. Structures were searched with the learned potential PET-MAD, which also proposed the steps, and relaxed on r²SCAN+rVV10's forces at the k-point (¼, ¼, ¼). Values in r²SCAN, PBEsol and LDA are each relaxed again in that functional, on its own lattice, and HSE06's are single points on the r²SCAN+rVV10 structures. Energies, gaps and charges are taken on four k-points that include Γ, after a search for lower electronic states, which also tries spin in the main method, and in the others if the gap is narrow. A gap is between the last filled and the first empty level there, a defect's included. The smooth cutoff is centred at 570 eV, or 510 eV in HSE06. The cell's size and c/a are free, and it keeps its hexagonal shape. The cations are in one fixed quasi-random arrangement. Coordinations are Hoppe's effective ones, with their weighted bond lengths. The dopants' and vacancies' sites aren't searched again in the reversed state, so it can differ in energy. Uniform reversal is a climbing elastic band on which the columns of atoms along c are held in step. The atoms are otherwise free. A barrier is its top over the starting state. That top wasn't tested for a second unstable direction, so a lower way may lie beside it. The polarisation is half the charge that a reversal moves along c, by Berry phases. Those phases, and the images' and the reversed state's energies, are at (¼, ¼, ¼). The steepest slope is the field along c at which the band's own path would run downhill throughout. Nothing is relaxed in a field, so it only estimates the intrinsic coercive field. Real films switch by nuclei and moving walls, at lower fields. The free path holds no atoms, and its barrier depends on the cell's size. It was searched with PET-MAD, on which its way between the saddles rests. The other methods have only the saddle that is highest in the main one.", "known_errors": ["The checks against measurements give mean differences, for r²SCAN+rVV10 unless another method is named. Our marks were set beforehand. A value's is in brackets, and changes between compositions or stresses have to be within 50% of their size, with 80% going the right way.", "The polarisation, against the remanent one of AlScN, AlBN, AlYN, AlGdN, GaScN and ZnMgO films: 7% off on 15 values (mark 10%); the changes are 37% off; 6 of 6 go the right way. This met our marks.", "The steepest slope of a uniform reversal's energy against its polarisation, in stress-free cells, against alloy films' coercive fields: 4.0 times as large on 9 values (mark 50%). This missed our marks. In clamped AlScN it's 6 times. Films switch by nuclei and moving walls.", "That slope's relative changes, against those of coercive fields: the changes are 39% off; 12 of 14 go the right way. This met our marks.", "Barriers have no measured values. Other dopants weren't checked, nor the effects of vacancies.", "VASP's r²SCAN+rVV10 differs by 1% on 6 barriers (of 228 meV per formula unit on average).", "In undoped crystals, on 24 barriers (of 409 meV per formula unit on average), the differences from the RPA are 3% for r²SCAN+rVV10, 4% for r²SCAN, 8% for PBEsol, 4% for LDA and 2% for HSE06.", "The free path is searched twice, the second time harder, and the lower sound one is kept. ", "Our DFT code warns that the Berry phases' mesh is coarse, but 2×2×4 k-points changed 7 polarisations by 0.2% at most.", "Another quasi-random arrangement of the dopants changed 12 uniform barriers by 4% on average, and 19 meV per formula unit at most."], "starting_state": {"r²SCAN+rVV10": {"a_A": 3.177, "c_A": 5.033, "c_over_a": 1.584, "mean_u": 0.3842, "least_and_most_buckling_of_a_column_A": [0.39, 0.66], "volume_per_cation_site_A3": 21.99, "by_element": {"Al": {"coordination": 3.9, "bond_A": 1.898, "bader_charge_e": 2.49}, "Ca": {"coordination": 4.1, "bond_A": 2.241, "bader_charge_e": 1.43}, "Ta": {"coordination": 3.9, "bond_A": 1.936, "bader_charge_e": 2.5}, "N": {"coordination": 3.8, "bond_A": 1.906, "bader_charge_e": -2.41}}}, "gap_eV": {"r²SCAN+rVV10": 2.86, "HSE06": 3.78}}, "uniform_reversal": {"by the layered hexagonal structure": {"motion": "Each buckled layer flattens, and buckles the other way.", "barrier_meV_per_formula_unit": {"r²SCAN+rVV10": 188.1, "r²SCAN": 197.8, "PBEsol": 151.7, "LDA": 148.3, "HSE06": 186.0}, "polarisation_uC_per_cm2": {"r²SCAN+rVV10": 125.7, "r²SCAN": 125.6, "PBEsol": 124.6, "LDA": 126.4}, "steepest_slope_as_a_field_there_and_back_MV_per_cm": {"r²SCAN+rVV10": [24.7, 25.0], "r²SCAN": [25.8, 26.0], "PBEsol": [20.7, 21.0], "LDA": [20.8, 21.1]}, "reversed_state's_energy_meV_per_formula_unit": {"r²SCAN+rVV10": 3.6, "r²SCAN": 3.6, "PBEsol": 2.8, "LDA": 2.9}, "r²SCAN+rVV10": {"anions'_mean_travel_against_the_cations_A": 1.158, "effective_charge_of_an_anion_over_that_travel_e": -2.98, "images": {"charge_switched_uC_per_cm2": [0.0, 7.7, 20.4, 39.4, 66.4, 101.6, 126.4, 151.8, 186.3, 212.9, 231.5, 243.9, 251.4], "energy_meV_per_formula_unit": [0.0, 13.0, 54.3, 114.1, 168.5, 188.1, 186.4, 188.1, 169.5, 116.8, 58.0, 17.0, 3.6], "largest_force_left_eV_per_A": 0.04}}, "top": {"r²SCAN+rVV10": {"a_A": 3.347, "c_A": 4.289, "c_over_a": 1.281, "mean_u": 0.5216, "least_and_most_buckling_of_a_column_A": [-0.11, -0.03], "volume_per_cation_site_A3": 20.81, "by_element": {"Al": {"coordination": 4.4, "bond_A": 1.945, "bader_charge_e": 2.52}, "Ca": {"coordination": 4.9, "bond_A": 2.236, "bader_charge_e": 1.4}, "Ta": {"coordination": 4.5, "bond_A": 1.987, "bader_charge_e": 2.55}, "N": {"coordination": 4.2, "bond_A": 1.955, "bader_charge_e": -2.42}}}, "gap_eV": {"r²SCAN+rVV10": 2.09, "HSE06": 2.89}}}}, "lowest_free_path_found": {"search": "PET-MAD relaxed 10 paths, towards 1 reversed state. The one that was kept, by its r²SCAN+rVV10 top, began as the route by the layered hexagonal structure, taken by single columns. It has 22 high summits in PET-MAD, of which r²SCAN+rVV10 refined 1.", "barrier_meV_per_formula_unit": {"r²SCAN+rVV10": 70.1, "r²SCAN": 67.4, "PBEsol": 67.7, "LDA": 70.3, "HSE06": 67.0}, "r²SCAN+rVV10": {"barrier_eV_per_cell": 3.36, "barrier_over_the_lowest_uniform_one": 0.37, "columns_at_the_top": {"under a fifth of the way": 8, "on their way": 1, "over four fifths of the way": 15}}, "top": {"r²SCAN+rVV10": {"a_A": 3.19, "c_A": 5.062, "c_over_a": 1.587, "mean_u": 0.536, "least_and_most_buckling_of_a_column_A": [-0.67, 0.67], "volume_per_cation_site_A3": 22.31, "by_element": {"Al": {"coordination": 3.9, "bond_A": 1.893, "bader_charge_e": 2.5}, "Ca": {"coordination": 4.1, "bond_A": 2.257, "bader_charge_e": 1.44}, "Ta": {"coordination": 3.9, "bond_A": 1.942, "bader_charge_e": 2.51}, "N": {"coordination": 3.7, "bond_A": 1.901, "bader_charge_e": -2.41}}}, "gap_eV": {"r²SCAN+rVV10": 2.46, "HSE06": 3.34}}}, "changes": {"from": "AlN, stress-free", "the barrier to uniform reversal by the layered hexagonal structure, in meV per formula unit": {"r²SCAN+rVV10": -38.1, "r²SCAN": -37.0, "PBEsol": -42.8, "LDA": -45.8, "HSE06": -37.6, "methods_agree_on_the_sign": "yes"}, "the barrier on the lowest free path found, in meV per formula unit": {"r²SCAN+rVV10": -24.9, "r²SCAN": -24.0, "PBEsol": -24.8, "LDA": -25.7, "HSE06": -25.0, "methods_agree_on_the_sign": "yes"}, "the polarisation that reverses by the layered hexagonal structure, in μC/cm²": {"r²SCAN+rVV10": -9.3, "r²SCAN": -9.1, "PBEsol": -9.2, "LDA": -9.6, "methods_agree_on_the_sign": "yes"}}, "r²SCAN+rVV10_structure_at_the_top_by_the_layered_hexagonal_structure": {"cell_A": [[10.042, 0.0, 0.0], [0.0, 11.595, 0.0], [0.0, 0.0, 8.578]], "fractional_positions": {"Al": "0.9989 0.0014 0.9676; 0.1651 0.2485 0.9671; 0.0011 0.1623 0.2130; 0.1634 0.4156 0.2115; 0.9966 0.0003 0.4636; 0.1614 0.2505 0.4638; 0.0011 0.1653 0.7178; 0.1513 0.4121 0.7180; 0.9989 0.4999 0.9683; 0.1600 0.7561 0.9792; 0.0042 0.6669 0.2122; 0.1656 0.9198 0.2123; 0.9961 0.4995 0.4617; 0.1577 0.7535 0.4538; 0.9971 0.6629 0.7192; 0.1592 0.9205 0.7189; 0.3309 0.0019 0.9659; 0.5031 0.2410 0.9691; 0.3317 0.1697 0.2115; 0.5009 0.4112 0.2125; 0.5080 0.2447 0.4585; 0.3319 0.1664 0.7176; 0.3298 0.4965 0.9759; 0.5034 0.7579 0.9613; 0.3304 0.6684 0.2105; 0.4989 0.9224 0.2122; 0.5032 0.7573 0.4740; 0.5053 0.9245 0.7188; 0.6714 0.9980 0.9678; 0.8333 0.2447 0.9611; 0.6698 0.1580 0.2131; 0.6732 0.9971 0.4629; 0.8346 0.2428 0.4698; 0.6690 0.1587 0.7166; 0.8377 0.4156 0.7166; 0.6683 0.4998 0.9471; 0.8390 0.7551 0.9555; 0.8376 0.9195 0.2159; 0.6741 0.4982 0.4811; 0.8419 0.7549 0.4762; 0.6744 0.6724 0.7116; 0.8365 0.9204 0.7150", "Ca": "0.3309 0.0021 0.4680; 0.4954 0.4079 0.7126; 0.3327 0.4931 0.4632; 0.8304 0.4090 0.2171", "Ta": "0.3244 0.6750 0.7244; 0.6662 0.6734 0.2202", "N": "0.0023 0.9987 0.2223; 0.1629 0.2500 0.2210; 0.0029 0.1614 0.4803; 0.1410 0.4069 0.4810; 0.9970 0.0012 0.7321; 0.1653 0.2483 0.7323; 0.9996 0.1654 0.9738; 0.1631 0.4142 0.9740; 0.0158 0.5109 0.2211; 0.1671 0.7519 0.2199; 0.0007 0.6652 0.4797; 0.1418 0.9068 0.4807; 0.9977 0.5029 0.7344; 0.1553 0.7539 0.7361; 0.9978 0.6699 0.9749; 0.1622 0.9172 0.9755; 0.3322 0.0000 0.2083; 0.5041 0.2424 0.2144; 0.3332 0.1926 0.4753; 0.5291 0.4038 0.4532; 0.3299 0.9964 0.7412; 0.5030 0.2222 0.7353; 0.3301 0.1678 0.9786; 0.5035 0.4164 0.9867; 0.3306 0.5032 0.2052; 0.4928 0.7546 0.2265; 0.3318 0.6913 0.4829; 0.5223 0.9110 0.4816; 0.3044 0.5130 0.7413; 0.5081 0.7527 0.7299; 0.3357 0.6775 0.9753; 0.5031 0.9179 0.9739; 0.6677 0.9926 0.2216; 0.8348 0.2235 0.2325; 0.6683 0.1582 0.4759; 0.8353 0.4154 0.4902; 0.6739 0.9957 0.7323; 0.8332 0.2457 0.7218; 0.6721 0.1609 0.9773; 0.8306 0.4134 0.9587; 0.6481 0.5152 0.2259; 0.8433 0.7523 0.2317; 0.6697 0.6718 0.4762; 0.8358 0.9174 0.4737; 0.6826 0.5149 0.7244; 0.8368 0.7545 0.7224; 0.6702 0.6746 0.9761; 0.8364 0.9147 0.9803"}}, "run_times": ["one route's r²SCAN+rVV10 relaxations and elastic bands in our DFT code, with starts and steps from PET-MAD (96 atoms): 452 s on 8 vCPUs (AMD EPYC).", "a search for paths with PET-MAD, and its r²SCAN+rVV10 saddles in our DFT code, 2 runs (96 atoms): 1,835 to 5,755 s each on 16 vCPUs (AMD EPYC, Intel Xeon).", "r²SCAN+rVV10 single points in our DFT code, with a search for lower electronic states and Bader charges (96 atoms): 863 s on 8 vCPUs (Intel Xeon).", "the phases, bands and saddle relaxed again in r²SCAN, in our DFT code, with steps from PET-MAD (96 atoms): 640 s on 8 vCPUs (Intel Xeon).", "r²SCAN single points in our DFT code, with a search for lower electronic states (96 atoms): 464 s on 8 vCPUs (AMD EPYC 9755).", "the phases, bands and saddle relaxed again in PBEsol, in our DFT code, with steps from PET-MAD (96 atoms): 351 s on 8 vCPUs (Intel Xeon).", "PBEsol single points in our DFT code, with a search for lower electronic states (96 atoms): 447 s on 8 vCPUs (Intel Xeon).", "the phases, bands and saddle relaxed again in LDA, in our DFT code, with steps from PET-MAD (96 atoms): 673 s on 8 vCPUs (Intel Xeon).", "LDA single points in our DFT code, with a search for lower electronic states (96 atoms): 60 s on 8 vCPUs (Intel Xeon).", "HSE06 single points in our DFT code, with a search for lower electronic states (96 atoms): 902 s on 16 vCPUs (Intel Xeon).", "r²SCAN+rVV10 single points in our DFT code, with a search for lower electronic states and Berry phases (96 atoms): 750 s on 8 vCPUs (Intel Xeon).", "r²SCAN single points in our DFT code, with a search for lower electronic states and Berry phases (96 atoms): 349 s on 8 vCPUs (Intel Xeon).", "PBEsol single points in our DFT code, with a search for lower electronic states and Berry phases (96 atoms): 94 s on 8 vCPUs (Intel Xeon).", "LDA single points in our DFT code, with a search for lower electronic states and Berry phases (96 atoms): 115 s on 8 vCPUs (Intel Xeon)."]}